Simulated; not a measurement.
{"formula": "GdCuO2", "space_group": "R-3m", "property": "lattice thermal conductivity", "of": {"temperature_K": 600}, "method": {"name": "the phonons' Boltzmann equation with three-phonon, four-phonon and isotope scattering but none by spins, and wave-like tunnelling between branches, on forces from r²SCAN", "program": "The DFT code, phono3py 4.13 and FourPhonon 1.3, with our own scripts for the force constants", "known_error": "In our test of r²SCAN near 300 K on 7 crystals with such strongly damped phonons, it was typically a factor of 1.4 from the measured value, and mostly too low. None of those was a metal or a magnet, or held hydrogen."}, "notes": ["The crystal is taken as perfectly ordered, and any mixing of its elements on one kind of site, as in a solid solution, would usually lower the conductivity, and greatly if their masses differ widely.", "The conductivity is a mean over directions, for the perfect lattice as it is at 0 K, whether or not that survives to this temperature.", "The force constants were fitted to the forces in 78 randomly displaced supercells, with Born charges found by perturbation theory with PBEsol, on the crystal as relaxed in that.", "The strongest bonds set the cubic forces' share, which says little of a loosely held atom.", "The carriers' medians are weighted by the heat that each mode carries, and that of the free path needn't be the product of the other two. These medians follow whichever modes still carry the heat, so more scattering can raise them.", "Branches are counted from the lowest at each wavevector.", "The phonons' mesh has 3,249 wavevectors, and a listed mode's share of the heat is that of all its equivalent wavevectors together. The modes nearest Γ also stand for the longer waves that the mesh misses, so their shares, and those of the lowest frequencies, depend on the mesh. The four-phonon rates are sampled at random, so the lifetime and share of a mode that is scattered mostly that way can be far off.", "Tunnelling between branches is in the conductivity, and is left out of the shares of the heat and of the medians.", "The grains' walls are taken to scatter every phonon. The values by axis within one grain have the bulk crystal's tunnelling.", "The heat capacity and the diffusivity too are the vibrations' alone.", "Wavevectors q are in the reciprocal axes of the conventional cell.", "The remaining notes are on the crystal's structure and ground state.", "r²SCAN binds monovalent Cu in oxides too weakly against divalent Cu and the metal, by about 0.1 eV for each Cu atom in our test against measurement. So it makes Cu₂O unstable against CuO and Cu, though the real one is stable.", "The gap in r²SCAN is typically 20 to 30% too narrow, by our tests.", "r²SCAN can choose the wrong magnetic order, or give one to a crystal that really has none."], "caution": "Some of these results are doubtful; see the notes after them.", "structure": {"cell": {"a": 3.612, "c": 16.998}, "sites": [["Gd", "3a", 0, 0, 0], ["Cu", "3b", 0, 0, 0.5], ["O", "6c", 0, 0, 0.3939]], "relaxed_in": "r²SCAN", "starting_structure": "a calculated one, made by putting other elements into a structure from the Materials Project or the Crystallography Open Database and relaxing it with the learned potential PET-OMat"}, "values": {"conductivity_W_per_m_K": 7.3, "conductivity_by_axis_W_per_m_K": {"a": 7.1, "b": 7.1, "c": 7.9}, "isotopically_pure_conductivity_W_per_m_K": 7.4, "conductivity_in_100_nm_grains_W_per_m_K": 4.3, "conductivity_by_axis_within_one_100_nm_grain_W_per_m_K": {"a": 4.2, "b": 4.2, "c": 4.5}, "frequency_below_which_heat_is_carried_in_100_nm_grains_cm-1": {"50%": 58, "90%": 153}, "percent_of_heat_by_the_lowest_three_branches_in_100_nm_grains": 79, "lattice_thermal_diffusivity_mm2_per_s": 3.0, "isochoric_heat_capacity_MJ_per_m3_K": 2.45, "heat_carriers": {"median_free_path_nm": 65, "median_speed_km_per_s": 2.8, "median_lifetime_ps": 20, "percent_of_heat_capacity_that_carries_half_the_heat": 0.69}, "frequency_below_which_heat_is_carried_cm-1": {"50%": 45, "90%": 122}, "percent_of_heat_by_frequency_cm-1": {"0 to 20": 10, "20 to 40": 29, "40 to 60": 32, "60 to 80": 12, "80 to 100": 3, "100 to 120": 3, "120 to 140": 3, "140 to 160": 2, "160 to 180": 2, "over 180": 4}, "percent_of_heat_by_branch": {"1": 30, "2": 37, "3": 21, "4": 3, "5": 6, "6": 1, "7 to 12": 3}, "modes_that_carry_the_most_heat": [{"branch": 3, "at": "q = (1/19, 0, 0)", "equivalent_wavevectors": 6, "frequency_cm-1": 29, "speed_km_per_s": 5.1, "lifetime_ps": 71, "percent_of_heat": 5.0}, {"branch": 2, "at": "q = (1/19, 0, 0)", "equivalent_wavevectors": 6, "frequency_cm-1": 16, "speed_km_per_s": 2.9, "lifetime_ps": 170, "percent_of_heat": 3.7}, {"branch": 3, "at": "q = (1/19, 0, 1/3)", "equivalent_wavevectors": 6, "frequency_cm-1": 45, "speed_km_per_s": 5.5, "lifetime_ps": 36, "percent_of_heat": 3.0}, {"branch": 3, "at": "q = (0, 1/19, 1/3)", "equivalent_wavevectors": 6, "frequency_cm-1": 45, "speed_km_per_s": 5.5, "lifetime_ps": 36, "percent_of_heat": 3.0}, {"branch": 2, "at": "q = (1/19, 1/19, 1/3)", "equivalent_wavevectors": 12, "frequency_cm-1": 34, "speed_km_per_s": 3.4, "lifetime_ps": 61, "percent_of_heat": 3.0}, {"branch": 3, "at": "q = (0, 0, 1/3)", "equivalent_wavevectors": 2, "frequency_cm-1": 41, "speed_km_per_s": 6.2, "lifetime_ps": 61, "percent_of_heat": 2.9}, {"branch": 2, "at": "q = (1/19, 0, 1/3)", "equivalent_wavevectors": 6, "frequency_cm-1": 25, "speed_km_per_s": 3.3, "lifetime_ps": 76, "percent_of_heat": 2.3}, {"branch": 2, "at": "q = (0, 1/19, 1/3)", "equivalent_wavevectors": 6, "frequency_cm-1": 26, "speed_km_per_s": 3.3, "lifetime_ps": 67, "percent_of_heat": 2.0}], "heat_capacity_weighted_anharmonic_linewidth_percent_of_frequency": 6.2, "cubic_forces_at_classical_thermal_displacements_percent_of_harmonic": 28, "four_phonon_percent_of_heat_carrying_phonons_scattering": 25, "tunnelling_percent_of_conductivity": 3}, "ground_state": {"method": "r²SCAN", "program": "dft", "energy_above_hull_meV_per_atom": 22, "magnetic_order": "antiferromagnetic"}, "notes_on_the_results": {"notes": ["The forces are those of the antiferromagnetic state that was calculated, at 0 K. Its spins then have less symmetry than the crystal, so the fit averages the force constants over their domains, and misses the harmonic forces by 1.0%. Heat that the spins carry is left out, and so is their scattering of phonons. That scattering would lower the lattice's part, above all where the spins are disordered. In our test at 300 K, MnF₂, MnO and MnTe, and NiO and Fe₂O₃ with a U, came out at 0.7 to 1.4 times their measured conductivities, but Cr₂O₃ at 3.4 times.", "The conductivity would be 38% higher without four-phonon scattering, and 1% lower in the relaxation-time approximation.", "Our own correction for the longest sound waves, which phono3py's mesh samples poorly, gives 12% of the conductivity.", "Tunnelling isn't calculated again for the mean values without four-phonon scattering, with one isotope of each element and in grains, but is held at 0.20 W/(m K).", "By the fitted force constants, the lowest optical mode at Γ is 114 cm⁻¹, moving the atoms mostly perpendicular to c, with 71% of its kinetic energy on Cu and 29% on Gd; and the lowest mode of the waves that double the cell, at q = (0, 1/2, 1), is 29 cm⁻¹, with 62% of its kinetic energy on Gd and 32% on Cu. Under 40 cm⁻¹ the fit can be off by tens of cm⁻¹, and can hide a weak instability.", "At 600 K its phonons are strongly damped. Heat then also shifts their frequencies, which is left out, and can change the value by a third or more.", "A separate calculation of its harmonic spectrum, by frozen waves, found no imaginary mode at its own wavevectors."]}, "run_times": {"this_property": ["Drawing of randomly displaced supercells: 1 s on 4 vCPUs (AMD EPYC).", "r²SCAN single point, 54 runs (spin-polarised): from 18 s (24 atoms, 2×2×2 k-mesh) to 2.6 min (32 atoms, 8 k-points) on 4 vCPUs, summing to 46 min.", "r²SCAN single point, 28 runs (spin-polarised): from 17 s (40 atoms, 2×2×2 k-mesh) to 42 s (40 atoms, 8 k-points) on 16 vCPUs, summing to 11 min.", "PBEsol single point, 2 runs (8 atoms, spin-polarised): 8 s (80 k-points) and 25 s (384 k-points) on 4 vCPUs (AMD EPYC).", "PBEsol relaxation (8 atoms, 80 k-points, spin-polarised, 5 steps): 18 s on 4 vCPUs (AMD EPYC).", "PBEsol single point with band energies (8 atoms, 384 k-points, bands at 141 k-points, spin-polarised): 12 s on 16 vCPUs (AMD EPYC).", "PBEsol single point with band energies, 2 runs (8 atoms, 384 k-points, spin-polarised): 24 s (bands at 36 k-points) and 27 s (bands at 26 k-points) on 4 vCPUs (AMD EPYC).", "PBEsol DFPT permittivity and Born charges with their ground state (8 atoms, 128 k-points, 128-point k-mesh for the field's response in a reduced basis, 864-point k-mesh for the sum of the electric susceptibility, spin-polarised): 2.3 min on 16 vCPUs (AMD EPYC).", "phono3py and FourPhonon, phonon Boltzmann transport with three-phonon scattering and randomly sampled four-phonon processes, after a fit of force constants to given forces (4 atoms, 3,249 three-phonon q-points): 3.5 min on 16 vCPUs (AMD EPYC).", "Together these used 7.6 vCPU-hours."]}}